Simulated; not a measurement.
{"formula": "CsTlAsH", "space_group": "P3m1", "property": "electric field gradients and quadrupole couplings", "method": {"name": "r²SCAN+rVV10", "program": "dft", "known_error": "In our tests on 74 crystals, 83 quadrupole couplings of various elements lay typically 10% from the measured ones, and within 25% four times in five, though small ones can be far off."}, "notes": ["The gradients are for atoms at rest. Vzz is the tensor's principal value of largest size. A coupling is the size of eQVzz/h, for the isotope's tabulated quadrupole moment Q (Stone, IAEA, INDC(NDS)-0833, 2021).", "Spin–orbit coupling is left out, which can move the gradients at and beside Tl. In our tests it moved some heavy elements' by next to nothing, and Bi's in Bi₂Se₃ by over half.", "We haven't compared a gradient at Tl with measurement, so the known error doesn't cover it.", "Our tests had no ²H.", "The remaining notes are on the crystal's structure and ground state.", "Without spin–orbit coupling, a narrow gap in r²SCAN+rVV10 of a compound of Sb, Te, Hg or Tl can be too wide as well as too narrow."], "values": {"sites": {"Cs": {"Vzz_1e21_V_per_m2": -1.36, "asymmetry": 0.0, "isotope": "133Cs", "quadrupole_coupling_size_MHz": 0.113, "highest_NQR_line_MHz": 0.024}, "Tl": {"Vzz_1e21_V_per_m2": -10.4, "asymmetry": 0.0}, "As": {"Vzz_1e21_V_per_m2": 20.5, "asymmetry": 0.0, "Vzz_axis": "along c (towards a neighbouring H)", "isotope": "75As", "quadrupole_coupling_size_MHz": 154, "highest_NQR_line_MHz": 77.2}, "H": {"Vzz_1e21_V_per_m2": 1.31, "asymmetry": 0.0, "isotope": "2H", "quadrupole_coupling_size_MHz": 0.091, "highest_NQR_line_MHz": 0.068}}}, "structure": {"cell": {"a": 4.824, "c": 6.148}, "sites": [["Cs", "1a", 0, 0, 0], ["Tl", "1b", "1/3", "2/3", 0.4344], ["As", "1c", "2/3", "1/3", 0.6178], ["H", "1c", "2/3", "1/3", 0.8695]], "relaxed_in": "r²SCAN+rVV10", "starting_structure": "a calculated one from the Alexandria database"}, "ground_state": {"method": "r²SCAN+rVV10", "program": "dft", "energy_above_hull_meV_per_atom": 70, "magnetic_order": "none"}, "notes_on_the_results": {"notes": ["By Löwdin's projections, As's p orbital along the axis of Vzz holds 0.90 electrons, and the two across it 1.32 each on average. These counts move charge from anions to cations, so they compare only between sites with like neighbours, and to about 0.03 electron. In our tests such counts followed large changes of a gradient, but not always those of about 10%."]}, "run_times": {"this_property": ["r²SCAN+rVV10 single point with electric field gradients (4 atoms, 384 k-points): 18 s on 4 vCPUs (Intel Xeon).", "r²SCAN+rVV10 single point (4 atoms, 384 k-points): 14 s on 4 vCPUs (Intel Xeon).", "Together these used 2.1 vCPU-minutes."]}}